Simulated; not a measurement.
{"title": "CCl₄(g) → CCl₃* + Cl*, at the two atoms of one dimer (bare As and bare As) on GaAs(001)-c(4×4)β", "sort": "dissociative adsorption", "process": "epitaxy on GaAs from the vapour, or its doping, pretreatment or contamination", "equation": "CCl₄(g) → CCl₃* + Cl*", "surface": "GaAs(001)-c(4×4)β: blocks of three As dimers on a whole layer of As. It is clean. The site is the two atoms of one dimer (As and As), which are bare. That dimer is the middle one of its block. In the equation, * marks a group on the surface.", "molecules": ["carbon tetrachloride"], "series": [{"series": "dissociative adsorption, as the reaction changes (crystal: GaAs; face: (001)-c(4×4)β; cover of the other sites: none; at the two atoms of one dimer (bare As and bare As))", "what_changes": "the reaction", "here": "CCl₄(g) → CCl₃* + Cl*"}, {"series": "dissociative adsorption, as the crystal changes (reaction: CCl₄(g) → CCl₃* + Cl*; face: (001)-c(4×4)β; cover of the other sites: none; at the two atoms of one dimer (bare As and bare As))", "what_changes": "the crystal", "here": "GaAs"}, {"series": "dissociative adsorption, as the face changes (reaction: CCl₄(g) → CCl₃* + Cl*; crystal: GaAs; cover of the other sites: none)", "what_changes": "the face", "here": "(001)-c(4×4)β, at the two atoms of one dimer (bare As and bare As)"}], "method": {"slab": "The slab has 8 atomic layers, and was built at the bulk's r²SCAN+rVV10 lattice constants. Its lowest two layers are held, as is the underside's ending of H on three dangling bonds in four. The top's reconstruction and cover were chosen, and weren't tested against others. For this record DFT relaxed all but the 28 held atoms of the slab's 74 (Ga₂₄As₃₈H₁₂), in a periodic cell of 11.30 by 11.30 Å at 90° (1.28 nm²) that is 30 Å high.", "dft": "Plane-wave PAW DFT in our DFT code, with a cutoff of 510 eV (around which the plane waves fade out), a 2×2 mesh of k-points shifted from Γ by 0.5 and 0.5 of a step, Gaussian smearing of 0.02 eV and a dipole correction. Each gas is one molecule in a box, at the same cutoff. Structures were converged on r²SCAN+rVV10's own forces, to 0.03 eV/Å unless a doubt says otherwise, by our optimiser, in which a learned potential only chooses the next point. Each energy is then a single point with a search for lower electronic states, magnetic ones included. The values in HSE06-D3(BJ), rev-vdW-DF2 and RPBE are such single points on r²SCAN+rVV10's structures, and not those methods' own minima or saddles. RPBE has no dispersion term, so can put a state that dispersion binds, as it does a large adsorbed molecule, far too high.", "search": "Paths were searched with the potential PET-MAD (PET-MAD-S 1.6, learned from r²SCAN without spin), with D3(BJ) added. From 2 choices of reacting atoms it relaxed 282 poses with the bonds half made, tried to climb from 0 of them to saddles, and drove the bonds from 30 other starts, and found 14 paths, repeats included. One of the lowest paths was then tried in DFT. Each saddle has a negative curvature in DFT, and was followed down on both sides. A lower path, or another reaction altogether, may exist. Any barrier between the gas and the path's start wasn't searched for in DFT.", "zero_point_terms": "They are harmonic, from the vibrations of 11 atoms at and around the reacting bonds, with all the others held. Each is for r²SCAN+rVV10's own states, and needn't suit a method whose value is between others.", "warnings": "The optimiser's points go through the program's interface for dynamics, which can warn of a trajectory's energy whenever the search jumps to an unrelated structure. A real change of electronic state at a given structure shows against its single point, and is then listed as a doubt."}, "known_errors": ["This sort of step missed our check against measurements. Against 3 measured activation energies of hydrides' and HCl's sticking on Si(001) and Ge(001), with zero-point terms added and the lowest of our mechanisms for each, r²SCAN+rVV10 was off by 0.33 eV on average (98% of their mean size), and too low in each. On the same structures the error was 0.26 eV (77%) in HSE06-D3(BJ), 0.21 eV (62%) in rev-vdW-DF2, 0.19 eV (57%) in RPBE. An apparent activation energy of sticking is only a rough measure of the saddle's energy from the gas.", "In 94 random steps of this kind, a second search with two to four times the tries found a path more than 0.1 eV lower, or one with no barrier, in 6, where barriers averaged 1.0 eV. Six slower ones hadn't ended, and neither search can find a mechanism that wasn't among its routes.", "On our structures, mostly of non-metals, VASP's single points repeated 133 of r²SCAN+rVV10's barriers to 0.008 eV on average (1% of their mean size), and 159 reaction energies to 0.012 eV (1%). A finer k-mesh moved such values by under 0.01 eV on average (under 1%), and by 0.17 eV at most.", "Energies are electronic ones, extrapolated to no smearing, with no zero-point, thermal or entropy terms and no spin–orbit coupling. They hold for this slab and coverage, and the slab's size wasn't varied for this case."], "doubts": ["Some of these results are doubtful; see the notes after them."], "reacting_bonds": {"site_and_mechanism": "CCl₃ goes to a surface As atom and Cl to the other", "bonds_to_form": ["C75–As4", "Cl76–As6"], "bonds_to_break": ["C75–Cl76"], "bonds_free_to_break_or_stay": ["As4–As6"]}, "outcome": "Two saddles were found on the path.", "values": [{"quantity": "barrier", "definition": "The energy of saddle 1 less that of the adsorbed complex. It's the path's largest rise from a minimum to a later saddle. The path itself starts 0.06 eV above the latter, and no barrier between those two was calculated. In RPBE, another of the path's saddles or minima gives a larger value, which is the one given.", "eV": {"r²SCAN+rVV10": 1.14, "HSE06-D3(BJ)": 1.48, "rev-vdW-DF2": 1.07, "RPBE": 1.25}, "agreement": "The slab's 3 methods with dispersion span 0.41 eV, or 36% of r²SCAN+rVV10's value.", "zero_point_term_to_add_eV": {"r²SCAN+rVV10": -0.02}}, {"quantity": "saddle's energy from the gas", "definition": "The energy of saddle 1 less that of the reactants apart. It's negative where the saddle lies below the gas's level. In RPBE, another of the path's saddles or minima gives a larger value, which is the one given.", "eV": {"r²SCAN+rVV10": 0.73, "HSE06-D3(BJ)": 0.93, "rev-vdW-DF2": 0.68, "RPBE": 1.48}, "agreement": "The slab's 3 methods with dispersion agree on the sign, and span 0.25 eV, or 34% of r²SCAN+rVV10's value. RPBE, without dispersion, has the same sign as r²SCAN+rVV10.", "zero_point_term_to_add_eV": {"r²SCAN+rVV10": -0.01}}, {"quantity": "reverse barrier", "definition": "The energy of saddle 1 less that of the path's end. It's the largest such rise on the way back from the path's end. In RPBE, another of the path's saddles or minima gives a larger value, which is the one given.", "eV": {"r²SCAN+rVV10": 0.88, "HSE06-D3(BJ)": 1.18, "rev-vdW-DF2": 0.87, "RPBE": 0.59}, "agreement": "The slab's 3 methods with dispersion span 0.31 eV, or 35% of r²SCAN+rVV10's value.", "zero_point_term_to_add_eV": {"r²SCAN+rVV10": -0.01}}, {"quantity": "largest rise", "definition": "Each method's own largest rise from one state to a later one, between the reactants and the products, among the states that it calculated. In r²SCAN+rVV10 it's from the adsorbed complex to saddle 1.", "eV": {"r²SCAN+rVV10": 1.14, "HSE06-D3(BJ)": 1.48, "rev-vdW-DF2": 1.07, "RPBE": 1.48}, "agreement": "The slab's 3 methods with dispersion span 0.41 eV, or 36% of r²SCAN+rVV10's value.", "zero_point_term_to_add_eV": {"r²SCAN+rVV10": -0.02}}, {"quantity": "adsorption energy", "definition": "The energy of the adsorbed complex less that of the reactants apart. It's negative where the gas binds, before it reacts. Only places near the reacting sites were searched.", "eV": {"r²SCAN+rVV10": -0.42, "HSE06-D3(BJ)": -0.55, "rev-vdW-DF2": -0.38, "RPBE": 0.23}, "agreement": "The slab's 3 methods with dispersion agree on the sign, and span 0.17 eV, or 40% of r²SCAN+rVV10's value. RPBE, without dispersion, has the opposite sign to r²SCAN+rVV10.", "zero_point_term_to_add_eV": {"r²SCAN+rVV10": 0.01}}, {"quantity": "reaction energy", "definition": "The energy of the path's end less that of the reactants apart. It's negative where the step releases energy. The product is the minimum in which this path ends, and may not be the lowest.", "eV": {"r²SCAN+rVV10": -0.15, "HSE06-D3(BJ)": -0.25, "rev-vdW-DF2": -0.18, "RPBE": 0.89}, "agreement": "The slab's 3 methods with dispersion agree on the sign, and span 0.10 eV, or 67% of r²SCAN+rVV10's value. RPBE, without dispersion, has the opposite sign to r²SCAN+rVV10.", "zero_point_term_to_add_eV": {"r²SCAN+rVV10": 0.0}}, {"quantity": "reaction energy to the lowest product found", "definition": "The same equation's energy, to the lowest product of a separate search over sites and conformers, which a learned potential proposed and DFT relaxed. No path to that product was calculated. This case's series take this value. Its route or site, before it relaxed: CCl₃ goes to a surface As atom and Cl to the other. In it As4 is bonded to C75, As11 and As10; As6 is bonded to Cl76, As14 and As12; C75 is bonded to Cl77, Cl79, Cl78 and As4; Cl76 is bonded to As6.", "eV": {"r²SCAN+rVV10": -0.9, "HSE06-D3(BJ)": -1.11, "rev-vdW-DF2": -0.81, "RPBE": 0.24}, "agreement": "The slab's 3 methods with dispersion agree on the sign, and span 0.30 eV, or 33% of r²SCAN+rVV10's value. RPBE, without dispersion, has the opposite sign to r²SCAN+rVV10."}], "rate_constants": {"about": "log₁₀ of rates in s⁻¹ over one saddle at one site, by harmonic transition-state theory. Each takes its method's energies, and r²SCAN+rVV10's quantum vibrations of the atoms that the zero-point terms cover, with those under 50 cm⁻¹ raised to that. The spread is that of the methods with dispersion. It isn't the whole error, since tunnelling, other paths, anharmonic motion and the other atoms' entropy are left out. None is given where a barrier is too low for the theory, or from a molecule that the method binds by under 3kT. They haven't been checked against measurements, and aren't rates of growth or etching.", "tables": [{"of": "From the gas over saddle 1. It's for a free site and an ideal gas at 1 Torr, and holds while adsorbed molecules mostly desorb again. None is given where they would mostly fill the site. In RPBE another saddle or minimum gives a larger rise, so there the step is probably slower.", "rates": [{"celsius": 400, "log10_per_second": {"r²SCAN+rVV10": -3.0, "HSE06-D3(BJ)": -4.5, "rev-vdW-DF2": -2.7, "RPBE": -8.1}, "spread_in_decades": 1.8}, {"celsius": 550, "log10_per_second": {"r²SCAN+rVV10": -1.8, "HSE06-D3(BJ)": -3.1, "rev-vdW-DF2": -1.5, "RPBE": -6.0}, "spread_in_decades": 1.6}, {"celsius": 700, "log10_per_second": {"r²SCAN+rVV10": -1.0, "HSE06-D3(BJ)": -2.0, "rev-vdW-DF2": -0.8, "RPBE": -4.5}, "spread_in_decades": 1.2}]}, {"of": "From the adsorbed complex over saddle 1. The molecule can desorb instead, so this doesn't rank gases by how readily they react. In RPBE another saddle or minimum gives a larger rise, so there the step is probably slower.", "rates": [{"celsius": 400, "log10_per_second": {"r²SCAN+rVV10": 4.8, "HSE06-D3(BJ)": 2.3, "rev-vdW-DF2": 5.3, "RPBE": null}, "spread_in_decades": 3.0}, {"celsius": 550, "log10_per_second": {"r²SCAN+rVV10": 6.4, "HSE06-D3(BJ)": 4.3, "rev-vdW-DF2": 6.8, "RPBE": null}, "spread_in_decades": 2.5}, {"celsius": 700, "log10_per_second": {"r²SCAN+rVV10": 7.4, "HSE06-D3(BJ)": 5.7, "rev-vdW-DF2": 7.8, "RPBE": null}, "spread_in_decades": 2.1}]}, {"of": "Backwards from the path's end over saddle 1. In RPBE another saddle or minimum gives a larger rise, so there the step is probably slower.", "rates": [{"celsius": 400, "log10_per_second": {"r²SCAN+rVV10": 6.9, "HSE06-D3(BJ)": 4.6, "rev-vdW-DF2": 7.0, "RPBE": 9.6}, "spread_in_decades": 2.4}, {"celsius": 550, "log10_per_second": {"r²SCAN+rVV10": 8.2, "HSE06-D3(BJ)": 6.3, "rev-vdW-DF2": 8.2, "RPBE": 10.4}, "spread_in_decades": 1.9}, {"celsius": 700, "log10_per_second": {"r²SCAN+rVV10": 9.0, "HSE06-D3(BJ)": 7.4, "rev-vdW-DF2": 9.0, "RPBE": 10.8}, "spread_in_decades": 1.6}]}]}, "states": {"about": "All of these are r²SCAN+rVV10's, unless a key names another method. An atom's number is its place in the cell, and a bonded neighbour is any atom within about 1.3 times the sum of the covalent radii, which at a saddle can be a mere contact. Energies count from the surface before the step, with any arriving gas far away. An imaginary wavenumber is from DFT's curvature along a direction that the optimiser's model gave, so its size is a lower limit. Bader's charges are left out where their basins were doubtful, and on a slab with covalent bonds between like atoms, where their signs can mislead. Löwdin's are on another scale, and are too positive by the electrons that their orbitals miss, as their mean shows. Atoms' moments are Hirshfeld's. A slab's gap and edges are those of the whole thin slab at its k-points, surface states and underside included, so they aren't the material's own. Those points omit Γ, so they can overstate even the slab's gap, and serve only to compare states. Where a molecule has no bound empty level, its LUMO is a state of its box. The dipole is the whole cell's, and is positive where its positive end is on top.", "in_order": [{"state": "the surface before the step", "is": "a minimum", "lengths_Å": {"As4–As6": 2.57}, "bonded_neighbours_Å": {"As4": "As10 2.50, As11 2.50, As6 2.57", "As6": "As12 2.50, As14 2.50, As4 2.57"}, "loewdin_charges_e": {"As4": 0.08, "As6": 0.08, "mean of all atoms": 0.03}, "gap_eV": {"r²SCAN+rVV10": 1.23, "HSE06-D3(BJ)": 1.66}, "band_edges_from_the_vacuum_eV": {"r²SCAN+rVV10": {"highest_filled": -5.29, "lowest_empty": -4.06}, "HSE06-D3(BJ)": {"highest_filled": -5.5, "lowest_empty": -3.84}}, "dipole_e_Å": -0.42}, {"state": "the arriving gas", "is": "a molecule of CCl₄", "lengths_Å": {"C75–Cl76": 1.77}, "bonded_neighbours_Å": {"C75": "Cl76 1.77, Cl78 1.77, Cl79 1.77, Cl77 1.77", "Cl76": "C75 1.77"}, "loewdin_charges_e": {"C75": 0.1, "Cl76": 0.04, "mean of all atoms": 0.05}, "homo_lumo_gap_eV": {"r²SCAN+rVV10": 5.31, "HSE06-D3(BJ)": 6.55}}, {"state": "the adsorbed complex", "is": "a minimum off the path, the lowest that was found with the gas whole, which may lie at another site", "energy_eV": -0.42, "lengths_Å": {"C75–Cl76": 1.77, "Cl77–As13": 3.32, "Cl78–As1": 3.54}, "bonded_neighbours_Å": {"As1": "As7 2.48, As14 2.49, As5 2.59", "As13": "Ga21 2.45, Ga15 2.45, As5 2.47", "C75": "Cl79 1.77, Cl76 1.77, Cl77 1.78, Cl78 1.78", "Cl76": "C75 1.77", "Cl77": "C75 1.78", "Cl78": "C75 1.78"}, "loewdin_charges_e": {"As1": 0.07, "As13": -0.1, "C75": 0.08, "Cl76": 0.04, "Cl77": 0.05, "Cl78": 0.03, "mean of all atoms": 0.03}, "gap_eV": {"r²SCAN+rVV10": 1.23, "HSE06-D3(BJ)": 1.67}, "dipole_e_Å": -0.42}, {"state": "the path's start", "is": "a minimum", "energy_eV": -0.35, "lengths_Å": {"C75–As4": 4.73, "Cl76–As6": 5.01, "C75–Cl76": 1.77, "As4–As6": 2.57}}, {"state": "saddle 1", "is": "a saddle", "energy_eV": 0.73, "lengths_Å": {"C75–As4": 4.02, "Cl76–As6": 2.9, "C75–Cl76": 3.47, "As4–As6": 2.55}, "angles_deg": {"Cl76–C75–As4": 44, "As6–As4–C75": 121, "C75–Cl76–As6": 130, "As4–As6–Cl76": 63}, "imaginary_wavenumber_per_cm": 41, "bonded_neighbours_Å": {"As4": "As11 2.52, As6 2.55, As10 2.56", "As6": "As14 2.51, As12 2.55, As4 2.55", "C75": "Cl77 1.66, Cl79 1.66, Cl78 1.68", "Cl76": "none"}, "loewdin_charges_e": {"As4": 0.17, "As6": 0.19, "C75": -0.04, "Cl76": -0.5, "mean of all atoms": 0.03}, "moments_muB": {"cell": 0.0, "C75": 0.38}, "gap_eV": {"r²SCAN+rVV10": 0.04, "HSE06-D3(BJ)": 0.08}, "dipole_e_Å": -0.45}, {"state": "intermediate 1", "is": "a minimum", "energy_eV": 0.64, "lengths_Å": {"C75–As4": 3.97, "Cl76–As6": 2.8, "C75–Cl76": 4.81, "As4–As6": 2.54}}, {"state": "saddle 2", "is": "a saddle", "energy_eV": 0.72, "lengths_Å": {"C75–As4": 3.33, "Cl76–As6": 2.92, "C75–Cl76": 4.1, "As4–As6": 2.55}, "angles_deg": {"Cl76–C75–As4": 44, "As6–As4–C75": 135, "C75–Cl76–As6": 100, "As4–As6–Cl76": 63}, "imaginary_wavenumber_per_cm": 65, "bonded_neighbours_Å": {"As4": "As11 2.51, As6 2.55, As10 2.55", "As6": "As14 2.51, As12 2.54, As4 2.55", "C75": "Cl77 1.66, Cl78 1.67, Cl79 1.68", "Cl76": "none"}, "loewdin_charges_e": {"As4": 0.15, "As6": 0.18, "C75": -0.05, "Cl76": -0.48, "mean of all atoms": 0.03}, "moments_muB": {"cell": 0.0, "C75": 0.32}, "gap_eV": {"r²SCAN+rVV10": 0.06, "HSE06-D3(BJ)": 0.11}, "dipole_e_Å": -0.46}, {"state": "the path's end", "is": "a minimum", "energy_eV": -0.15, "lengths_Å": {"C75–As4": 2.06, "Cl76–As6": 2.38, "C75–Cl76": 3.62, "As4–As6": 2.58}, "bonded_neighbours_Å": {"As4": "C75 2.06, As11 2.48, As10 2.52, As6 2.58", "As6": "Cl76 2.38, As14 2.54, As4 2.58, As12 2.82", "C75": "Cl77 1.76, Cl79 1.77, Cl78 1.78, As4 2.06", "Cl76": "As6 2.38"}, "loewdin_charges_e": {"As4": 0.42, "As6": 0.34, "C75": -0.08, "Cl76": -0.36, "mean of all atoms": 0.03}, "gap_eV": {"r²SCAN+rVV10": 0.88, "HSE06-D3(BJ)": 1.31}, "dipole_e_Å": -0.52}]}, "structures": {"about": "Positions in Å of the reacting groups and the atoms that hold them, with the vacuum along +z. The slab is periodic in its plane, so two bonded atoms may be printed a cell apart. The minima and saddles are r²SCAN+rVV10's.", "the path's start": "As4 6.21 6.20 16.73; As6 8.02 8.02 16.73; As10 7.18 4.41 15.28; As11 4.41 7.17 15.28; As12 9.81 7.06 15.28; As14 7.06 9.81 15.27; C75 2.82 6.54 20.01; Cl76 4.43 7.28 20.14; Cl77 1.59 7.80 19.90; Cl78 2.75 5.52 18.54; Cl79 2.52 5.53 21.43", "saddle 1": "As4 6.20 6.21 16.82; As6 8.01 8.01 16.84; As10 7.15 4.41 15.26; As11 4.40 7.18 15.36; As12 9.78 7.08 15.26; As14 7.04 9.81 15.38; C75 3.44 5.99 19.72; Cl76 5.82 8.30 18.72; Cl77 2.75 7.47 20.04; Cl78 2.83 5.07 18.46; Cl79 4.83 5.51 20.50", "saddle 2": "As4 6.21 6.24 16.80; As6 8.03 8.03 16.83; As10 7.15 4.41 15.28; As11 4.39 7.20 15.36; As12 9.78 7.08 15.26; As14 7.04 9.81 15.37; C75 4.69 4.39 19.11; Cl76 5.84 8.31 18.74; Cl77 4.85 5.68 20.14; Cl78 3.28 4.15 18.25; Cl79 5.92 3.25 18.99", "the path's end": "As4 6.19 6.26 16.48; As6 7.84 8.14 17.14; As10 7.26 4.35 15.24; As11 4.24 7.26 15.33; As12 9.80 7.13 15.38; As14 7.00 9.85 15.46; C75 5.53 5.37 18.22; Cl76 6.36 8.83 18.87; Cl77 4.18 6.24 18.93; Cl78 4.97 3.75 17.75; Cl79 6.91 5.27 19.33"}, "notes_on_the_results": {"doubts": ["A lower electronic state turned up at intermediate 1, and was relaxed there. The path itself was followed in a higher one.", "At saddle 1 none of the step's own bonds is clearly forming or breaking: each is either well beyond a bond's length or little changed by the unstable mode, in which Cl78 moves most. So it's either a very loose saddle or that of another motion on the way, such as a group's turning. Values that rest on it are this path's, and a better path may lie lower.", "The single point of saddle 1, whose energy is the one used, lies 0.17 eV below the run that made its structure, so the two are probably in different electronic states.", "The single point of saddle 2, whose energy is the one used, lies 0.09 eV below the run that made its structure, so the two are probably in different electronic states."]}, "run_times": ["relaxations with the learned potential PET-MAD and D3(BJ) (74 atoms): 26 s on 8 vCPUs (AMD EPYC).", "search for the step's paths with the learned potential PET-MAD and D3(BJ), 2 runs (79 atoms): 3,130 to 3,690 s each on 16 vCPUs (AMD EPYC).", "r²SCAN+rVV10 relaxation in our DFT code, with the learned potential PET-MAD choosing the steps, 11 runs (74 to 79 atoms): 54 to 1,158 s each on 16 vCPUs (AMD EPYC, AMD EPYC 9755, Intel Xeon, Intel Xeon 6975P-C).", "r²SCAN+rVV10 single point in our DFT code, with a search for lower electronic states, 16 runs (74 to 79 atoms): 120 to 570 s each on 16 vCPUs (AMD EPYC, AMD EPYC 9755, Intel Xeon, Intel Xeon Platinum 8488C).", "r²SCAN+rVV10 relaxation of a molecule in our DFT code, with the learned potential PET-MAD choosing the steps (5 atoms): 31 s on 8 vCPUs (Intel Xeon).", "r²SCAN+rVV10 single point of a molecule in our DFT code, with a search for lower electronic states (5 atoms): 38 s on 8 vCPUs (Intel Xeon).", "r²SCAN+rVV10 search for saddles and their ends in our DFT code, with the learned potential PET-MAD choosing the steps, 3 runs (79 atoms): 3,217 to 54,048 s each on 16 vCPUs (Intel Xeon).", "search for the lowest product with the learned potential PET-MAD and D3(BJ) (79 atoms): 145 s on 16 vCPUs (Intel Xeon).", "rev-vdW-DF2 single point of a molecule in our DFT code, with a search for lower electronic states (5 atoms): 46 s on 8 vCPUs (Intel Xeon).", "RPBE single point of a molecule in our DFT code, with a search for lower electronic states (5 atoms): 25 s on 8 vCPUs (Intel Xeon).", "HSE06-D3(BJ) single point of a molecule in our DFT code, with a search for lower electronic states (5 atoms): 46 s on 8 vCPUs (Intel Xeon).", "rev-vdW-DF2 single point in our DFT code, with a search for lower electronic states, 4 runs (74 to 79 atoms): 109 to 583 s each on 16 vCPUs (AMD EPYC, AMD EPYC 9755, Intel Xeon).", "RPBE single point in our DFT code, with a search for lower electronic states, 4 runs (74 to 79 atoms): 70 to 424 s each on 16 vCPUs (AMD EPYC, AMD EPYC 9755).", "HSE06-D3(BJ) single point in our DFT code, with a search for lower electronic states (74 atoms): 862 s on 16 vCPUs (AMD EPYC).", "HSE06-D3(BJ) single point in our DFT code, with a search for lower electronic states, 3 runs (79 atoms): 26 to 30 s each on one H100.", "r²SCAN+rVV10 force constants by finite differences in our DFT code, 7 runs (74 to 79 atoms): 949 to 3,258 s each on 16 vCPUs (AMD EPYC, AMD EPYC 9755, Intel Xeon).", "r²SCAN+rVV10 force constants by finite differences in our DFT code (5 atoms): 193 s on 8 vCPUs (Intel Xeon).", "ωB97M-V single point in our DFT code, with a search for lower electronic states (79 atoms): 66 s on one H100.", "rev-vdW-DF2 single points on 4 structures in our DFT code, with a search for lower electronic states (79 atoms): 1,234 s on 16 vCPUs (AMD EPYC 9755).", "RPBE single points on 4 structures in our DFT code, with a search for lower electronic states (79 atoms): 901 s on 16 vCPUs (Intel Xeon 6975P-C).", "HSE06-D3(BJ) single points on 4 structures in our DFT code, with a search for lower electronic states (79 atoms): 109 s on one H100."]}